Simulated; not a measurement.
{"fragment": "CH3C(CH)NCCH2", "formula": "C5H6N", "face": "CoSi₂(111)", "about": "Part of a network of reactions for the thermal atomic layer deposition of CoSi2 on itself. The slab was cut from the crystal at rev-vdW-DF2's lattice (a = 5.349 Å), and is 10.7 Å thick, with its lowest 50% of atoms held and Si outermost. In rev-vdW-DF2 it had the lowest surface energy of 18 endings of 9 low-index faces that aren't polar, each in its smallest cell, at chemical potentials midway between those of the film's equilibria with its two neighbouring solids. In rev-vdW-DF2's tests of this slab with Cl, CO and an adatom, a finer k-mesh than the energies' moved an energy of adsorption by up to 0.02 eV (1.6%), a wider cell (where the site was the same) by 0.01 eV (1.2%), and more held layers by 0.09 eV (7.5%), where the percentages are of those energies' mean size.", "method": "Plane-wave PAW DFT. rev-vdW-DF2 made the structures and vibrations, from starts that learned potentials proposed, and r²SCAN+rVV10, optB88-vdW and RPBE are single points on those structures. optB88-vdW is close kin to rev-vdW-DF2, so their agreement shows little, and RPBE has no dispersion, so it binds large fragments too weakly. A star marks what is adsorbed. Each fragment is alone in its cell on a clean face, where a film that grows is crowded and rough. Energies are electronic, with no zero-point energy unless they say so. The slab is Co36Si72, with its lowest 54 atoms held, in a cell of 1.12 nm² by 27.5 Å, with a dipole correction. Its k-mesh is 2×2 shifted for structures and 3×3 shifted for energies, which are extrapolated from a Gaussian smearing of 0.2 eV. Each energy had a search for lower electronic states. rev-vdW-DF2's also tested for a magnet, and the other methods have spin only where it found one. Free molecules and solids were relaxed in rev-vdW-DF2 too, in cells and meshes of their own, and each method has one cutoff for them and the slab. Atoms count as bonded within 1.22 times the sum of their covalent radii plus 0.1 Å, and hollows of different stacking aren't told apart. Wavenumbers are with the slab held still, so by the reduced mass the stretch of a bond to one of its atoms is too low, by up to about half where that atom is much the lighter.", "search": "The learned potential PET-MAD relaxed 112 starts, which were made by docking it at random sites. It then tried 96 changes to the lowest. Another learned potential relaxed 144 more starts. DFT relaxed 5 of the proposed structures.", "known_errors": ["Against 9 binding energies of H, O and small molecules on Ru, Rh and Ir, derived from measurements, the mean absolute error was 0.33 eV (29% of the mean size) in rev-vdW-DF2, 0.49 (43%) in r²SCAN+rVV10, 0.33 (29%) in optB88-vdW and 0.29 (25%) in RPBE. In rev-vdW-DF2, all of them were too strong. RPBE's error is mostly that of NH₃ and two alkanes, which it binds too weakly or not at all. In rev-vdW-DF2, 7 differences between them of over 0.2 eV (0.61 on average) were 25% off, and 100% had the right sign. So rev-vdW-DF2 missed our pass mark (0.2 eV and 25%, with differences under 50% off and 85% right in sign). Trends between faces are barely tested. No measured case had a halogen, a precursor or a large ligand, or was on Mo or a compound.", "A random 75 early fragments were searched again, about three times as hard and from another seed. In rev-vdW-DF2 that found a state over 0.1 eV lower (3% of a mean formation energy) in 6 of them, by at most 0.8 eV. The larger ones among them had had about 50 to 65 starts on PET-MAD, where later ones have 112."], "first_starts_that_became_something_else_on_PET-MAD": {"CH3C(CH2)NCCH*": 2, "cyclo[C(CH2)CHC(CH3)N]*": 1, "cyclo[C(CH)(CH3)CH2CN]*": 1, "cyclo[C(CH3)CHN(CCH2)]*": 1, "others": 1}, "formation_energy_eV": {"reaction": "5 CH4(g) + NH3(g) → CH3C(CH)NCCH2* + 8.5 H2(g)", "rev-vdW-DF2": 5.28, "r²SCAN+rVV10": 5.79, "optB88-vdW": 5.35, "RPBE": 7.29, "range": "2.01 eV, 34% of their mean size (0.51 eV without RPBE)", "signs": "agree"}, "in_rev-vdW-DF2": {"bonded": "C to 1 Co and 1 Si (×3); N to 1 Si", "bonds_to_the_slab_Å": {"C1–Si(s)": [1.95], "C1–Co(s)": [2.05], "N8–Si(s)": [1.87], "C9–Si(s)": [1.92], "C9–Co(s)": [2.01], "C10–Co(s)": [2.19], "C10–Si(s)": [2.23]}, "own_bonds_Å": {"C1–C3": 1.43, "C3–C4": 1.5, "C3–N8": 1.34, "N8–C9": 1.44, "C9–C10": 1.44}, "bader_charge_e": -2.07, "bader_charges_e": {"C1": -0.73, "C3": 0.5, "C4": 0.02, "N8": -1.39, "C9": -0.4, "C10": -0.31}, "work_function_eV": {"clean": 5.15, "with_it": 4.25}, "d_band_centre_of_the_bonded_atoms_when_clean_eV": -1.26, "largest_move_of_a_slab_atom_Å": 0.2, "poses_and_their_eV_above_it_on_the_structures_mesh": [["C to 1 Co and 1 Si (×3); N to 1 Si", 0.0], ["C to 1 Co and 1 Si (×2); N to 1 Si; C to 1 Si", 0.16], ["C to 1 Co and 1 Si (×2); N to 1 Si; C to 1 Si", 0.24], ["C to 1 Co and 1 Si (×3)", 0.32], ["C to 1 Si (×2); N to 1 Si; C to 1 Co and 2 Si", 0.41]], "structure_Å": "C1 0.00 0.00 1.28; H2 -0.32 -0.87 1.88; C3 0.68 1.04 1.99; C4 1.56 0.79 3.18; H5 1.44 1.57 3.94; H6 2.61 0.79 2.86; H7 1.35 -0.20 3.61; N8 0.60 2.27 1.47; C9 1.73 3.14 1.25; C10 1.54 4.54 1.52; H11 0.67 4.79 2.14; H12 2.46 5.08 1.78; Co(s) -0.68 0.44 -0.60; Si(s) 1.31 -0.64 0.00; Si(s) -0.57 2.59 0.05; Co(s) 1.32 3.89 -0.56; Si(s) 3.21 2.57 0.18; Si(s) 1.29 6.10 -0.06"}, "run_times": ["a search for a fragment's poses with the learned potential PET-MAD (120 atoms): 1,052 s on 16 vCPUs (AMD EPYC).", "relaxations with a learned potential, and not DFT (120 atoms): 16 s on one shared H100.", "rev-vdW-DF2 relaxation of a slab, 6 runs (108 to 120 atoms): 32 to 194 s each on 16 vCPUs (AMD EPYC, Intel Xeon).", "rev-vdW-DF2 single point on a slab, with a search for lower electronic states, 3 runs (108 to 120 atoms): 19 to 727 s each on 16 vCPUs (AMD EPYC, Intel Xeon).", "r²SCAN+rVV10 single point on a slab, with a search for lower electronic states, 2 runs (108 to 120 atoms): 115 to 150 s each on 16 vCPUs (AMD EPYC).", "optB88-vdW single point on a slab, with a search for lower electronic states, 2 runs (108 to 120 atoms): 45 to 148 s each on 16 vCPUs (AMD EPYC).", "RPBE single point on a slab, with a search for lower electronic states, 2 runs (108 to 120 atoms): 34 to 41 s each on 16 vCPUs (AMD EPYC).", "rev-vdW-DF2 force constants of an adsorbate by finite differences in the DFT code, 2 runs (120 atoms): 1,047 to 1,559 s each on 16 vCPUs (Intel Xeon)."]}